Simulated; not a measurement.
{"step": "SiBrCl2* → SiCl2* + Br*", "face": "NbSi₂(10-12)", "about": "Part of a network of reactions for the thermal atomic layer deposition of NbSi2 on itself. The slab was cut from the crystal at rev-vdW-DF2's lattice (a = 4.810, c = 6.607 Å), and is 7.6 Å thick, with its lowest 52% of atoms held and Si outermost. In rev-vdW-DF2 it had the lowest surface energy, by only 1 to 3%, of 24 endings of 6 low-index faces that aren't polar, each in its smallest cell, at chemical potentials midway between those of the film's equilibria with its two neighbouring solids. In rev-vdW-DF2's tests of this slab with Cl, CO and an adatom, a finer k-mesh than the energies' moved an energy of adsorption by up to 0.006 eV (0.5%), a wider cell (where the site was the same) by 0.01 eV (1.0%), and more held layers by 0.03 eV (2.5%), where the percentages are of those energies' mean size.", "method": "Plane-wave PAW DFT in our DFT code. rev-vdW-DF2 made the structures and vibrations, from starts that learned potentials proposed, and r²SCAN+rVV10, optB88-vdW and RPBE are single points on those structures. optB88-vdW is close kin to rev-vdW-DF2, so their agreement shows little, and RPBE has no dispersion, so it binds large fragments too weakly. A star marks what is adsorbed. Each fragment is alone in its cell on a clean face, where a film that grows is crowded and rough. Energies are electronic, with no zero-point energy unless they say so. The slab is Nb27Si60, with its lowest 45 atoms held, in a cell of 1.53 nm² by 25 Å, with a dipole correction. Its k-mesh is 2×2 shifted for structures and 3×3 shifted for energies, which are extrapolated from a Gaussian smearing of 0.2 eV. Each energy had a search for lower electronic states. rev-vdW-DF2's also tested for a magnet, and the other methods have spin only where it found one. Wavenumbers are with the slab held still, so by the reduced mass the stretch of a bond to one of its atoms is too low, by up to about half where that atom is much the lighter. Reactants and products are each at their lowest found, and apart, from runs that aren't among those timed here. Atoms count as bonded within 1.22 times the sum of their covalent radii plus 0.1 Å, and hollows of different stacking aren't told apart.", "search": "The learned potential PET-MAD began 18 scans and 40 guesses with the bonds half made, and refined the lowest, which it also tried at 24 other places. Another learned potential climbed from 32 copies of the lowest tops. DFT tried 4 of the lowest paths, and a lower one may exist. Moves between sites and conformers are taken to be faster than the step. One calculator jumped between all these structures, which is the likely cause of any warning on its trajectory's energy.", "known_errors": ["Against 15 barriers of small molecules on Ru, Rh, Ir and NiAl, derived from measurements (three are those of functionals that match molecular beams, one of them RPBE), the mean absolute error was 0.41 eV (46% of the mean size) in rev-vdW-DF2, 0.50 (55%) in r²SCAN+rVV10, 0.35 (39%) in optB88-vdW and 0.16 (18%) in RPBE. On average rev-vdW-DF2 put the 7 from the gas 0.56 eV (77%) too low, the 5 splittings on the surface 0.29 eV (31%) too low and the 3 recombinations 0.28 eV (22%) too high. In rev-vdW-DF2, 29 differences between them of over 0.2 eV (0.87 on average) were 58% off, and 86% had the right sign. So rev-vdW-DF2 missed our pass mark (0.2 eV and 25%, with differences under 50% off and 85% right in sign). RPBE met it. Trends between faces are barely tested. No measured case had a halogen, a precursor or a large ligand, or was on Mo or a silicide.", "A random 162 steps were searched again on PET-MAD alone, about three times as hard and from another seed. In rev-vdW-DF2 its top was over 0.1 eV lower (about 14% of a typical barrier) in 24, and that much higher in 11. Only 10 of the lower ones were converged saddles that lead to the products, and those were at most 0.5 eV lower.", "As a test of the program alone, VASP made r²SCAN+rVV10 single points on the same structures for 1099 steps of smaller fragments without spin. Its barriers differed from our DFT code's by a mean 0.004 eV (0.6% of their mean size), and by at most 0.03."], "outcome": "The top is a saddle that was converged on DFT's forces, with a negative curvature along its mode. DFT relaxations from its two sides gave the structures before and after it. Those could stop at 0.05 eV/Å, so either may be a shelf and no true minimum.", "top_above_the_reactants_eV": {"rev-vdW-DF2": 0.16, "r²SCAN+rVV10": 0.17, "optB88-vdW": 0.16, "RPBE": 0.17, "range": "0.01 eV, 6% of their mean size (0.01 eV without RPBE)"}, "reaction_energy_eV": {"rev-vdW-DF2": -0.4, "r²SCAN+rVV10": -0.52, "optB88-vdW": -0.39, "RPBE": -0.46, "range": "0.13 eV, 29% of their mean size (0.13 eV without RPBE)", "signs": "agree"}, "rates": {"about": "By transition-state theory, at kT/h over the highest in free energy of the top and the two sides, with no tunnelling, diffusion or count of equivalent paths. Where two fragments meet, a constant is per site, and is to be multiplied by both coverages. The adsorbate's atoms vibrate harmonically on a rigid slab, with imaginary modes and those under 50 cm⁻¹ raised to that, which understates the entropy of what is loosely bound.", "°C": [200, 300, 400], "forward": {"rev-vdW-DF2_zero_point_change_to_the_top_eV": -0.01, "rev-vdW-DF2_prefactor_over_the_top_at_300_°C_per_s": "4.2e+12", "log10_rate_constant_per_s": {"rev-vdW-DF2": [11.0, 11.3, 11.5], "r²SCAN+rVV10": [10.9, 11.2, 11.4], "optB88-vdW": [11.0, 11.3, 11.5], "RPBE": [10.9, 11.2, 11.4], "range": [0.1, 0.1, 0.1], "range_without_RPBE": [0.1, 0.1, 0.1]}}, "backward": {"rev-vdW-DF2_zero_point_change_to_the_top_eV": -0.01, "rev-vdW-DF2_prefactor_over_the_top_at_300_°C_per_s": "2.9e+12", "log10_rate_constant_per_s": {"rev-vdW-DF2": [6.6, 7.6, 8.3], "r²SCAN+rVV10": [5.1, 6.4, 7.3], "optB88-vdW": [6.7, 7.7, 8.4], "RPBE": [5.8, 7.0, 7.8], "range": [1.6, 1.3, 1.1], "range_without_RPBE": [1.6, 1.3, 1.1]}}}, "in_rev-vdW-DF2": {"apart": {"SiBrCl2*": "Si to 1 Nb; Br to 1 Nb", "Br*": "Br to 1 Nb and 1 Si", "SiCl2*": "Si to 1 Nb and 1 Si"}, "along_the_path": {"before": {"eV_against_the_top_on_the_structures_mesh": -0.15, "parting_Si2–Br4_Å": 2.45, "bonded": "Si to 1 Nb; Br to 1 Nb"}, "top": {"eV_against_the_top_on_the_structures_mesh": 0.0, "parting_Si2–Br4_Å": 3.14, "bonded": "Si to 1 Nb; Br to 1 Nb and 1 Si"}, "after": {"eV_against_the_top_on_the_structures_mesh": -0.11, "parting_Si2–Br4_Å": 4.12, "bonded": "Si to 1 Nb and 1 Si; Br to 1 Nb and 1 Si"}}, "at_the_top": {"bonds_to_the_slab_Å": {"Si2–Nb(s)": [2.5], "Br4–Si(s)": [2.56], "Br4–Nb(s)": [2.86]}, "own_bonds_Å": {"Cl1–Si2": 2.09, "Si2–Cl3": 2.09}, "bader_charge_e": -0.65, "bader_charges_e": {"Cl1": -0.72, "Si2": 1.32, "Cl3": -0.73, "Br4": -0.52}, "work_function_eV": {"clean": 4.98, "with_it": 5.11}, "d_band_centre_of_the_bonded_atoms_when_clean_eV": 0.62, "largest_move_of_a_slab_atom_Å": 0.17, "wavenumbers_cm-1": "52i 31 39 51 69 111 121 131 166 234 486 505", "structure_Å": "Cl1 0.00 0.00 3.10; Si2 -1.18 -1.07 1.75; Cl3 -2.05 -2.47 3.03; Br4 -3.34 1.20 1.56; Nb(s) -1.06 -1.09 -0.75; Nb(s) -2.48 1.83 -1.10; Si(s) -4.93 0.72 -0.40"}}, "run_times": ["a search for a fragment's poses with the learned potential PET-MAD (91 atoms): 466 s on 16 vCPUs (AMD EPYC).", "a search for a step's saddles with the learned potential PET-MAD (91 atoms): 766 s on 16 vCPUs (Intel Xeon).", "rev-vdW-DF2 search for a saddle and its ends in our DFT code, with the learned potential PET-MAD choosing the steps, 2 runs (91 atoms): 244 to 2,286 s each on 16 vCPUs (AMD EPYC, Intel Xeon).", "rev-vdW-DF2 relaxation of a slab in our DFT code (87 atoms): 33 s on 16 vCPUs (AMD EPYC).", "rev-vdW-DF2 single point on a slab in our DFT code, with a search for lower electronic states, 3 runs (87 to 91 atoms): 16 to 198 s each on 16 vCPUs (AMD EPYC).", "r²SCAN+rVV10 single point on a slab in our DFT code, with a search for lower electronic states, 2 runs (87 to 91 atoms): 89 to 117 s each on 16 vCPUs (AMD EPYC).", "optB88-vdW single point on a slab in our DFT code, with a search for lower electronic states, 2 runs (87 to 91 atoms): 38 to 48 s each on 16 vCPUs (AMD EPYC).", "RPBE single point on a slab in our DFT code, with a search for lower electronic states, 2 runs (87 to 91 atoms): 24 to 32 s each on 16 vCPUs (AMD EPYC).", "searches for saddles and their ends with a learned potential, and not DFT (91 atoms): 23 s on one shared H100.", "rev-vdW-DF2 force constants of an adsorbate by finite differences in our DFT code (91 atoms): 537 s on 16 vCPUs (Intel Xeon)."]}